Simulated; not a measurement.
{"step": "AlClI2* → AlI2* + Cl*", "face": "RhAl(110)", "about": "Part of a network of reactions for the thermal atomic layer deposition of RhAl on itself. The slab was cut from the crystal at rev-vdW-DF2's lattice (a = 2.990 Å), and is 6.4 Å thick, with its lowest 50% of atoms held and Al and Rh outermost. In rev-vdW-DF2 it had the lowest surface energy of 8 endings of 5 low-index faces that aren't polar, each in its smallest cell, at chemical potentials midway between those of the film's equilibria with its two neighbouring solids. In rev-vdW-DF2's tests of this slab with Cl, CO and an adatom, a finer k-mesh than the energies' moved an energy of adsorption by up to 0.04 eV (2.3%), a wider cell (where the site was the same) by 0.009 eV (0.5%), and more held layers by 0.06 eV (3.7%), where the percentages are of those energies' mean size.", "method": "Plane-wave PAW DFT in our DFT code. rev-vdW-DF2 made the structures and vibrations, from starts that learned potentials proposed, and r²SCAN+rVV10, optB88-vdW and RPBE are single points on those structures. optB88-vdW is close kin to rev-vdW-DF2, so their agreement shows little, and RPBE has no dispersion, so it binds large fragments too weakly. A star marks what is adsorbed. Each fragment is alone in its cell on a clean face, where a film that grows is crowded and rough. Energies are electronic, with no zero-point energy unless they say so. The slab is Al32Rh32, with its lowest 32 atoms held, in a cell of 1.01 nm² by 25 Å, with a dipole correction. Its k-mesh is 2×2 shifted for structures and 3×3 for energies, which are extrapolated from a Gaussian smearing of 0.2 eV. Each energy had a search for lower electronic states. rev-vdW-DF2's also tested for a magnet, and the other methods have spin only where it found one. Wavenumbers are with the slab held still, so by the reduced mass the stretch of a bond to one of its atoms is too low, by up to about half where that atom is much the lighter. Reactants and products are each at their lowest found, and apart, from runs that aren't among those timed here. Free molecules and solids were relaxed in rev-vdW-DF2 too, in cells and meshes of their own, and each method has one cutoff for them and the slab. Atoms count as bonded within 1.22 times the sum of their covalent radii plus 0.1 Å, and hollows of different stacking aren't told apart.", "search": "The learned potential PET-MAD began 18 scans and 40 guesses with the bonds half made, and refined the lowest, which it also tried at 24 other places. Another learned potential climbed from 32 copies of the lowest tops. DFT tried 1 of the lowest paths, and a lower one may exist. Moves between sites and conformers are taken to be faster than the step. One calculator jumped between all these structures, which is the likely cause of any warning on its trajectory's energy.", "known_errors": ["Against 15 barriers of small molecules on Ru, Rh, Ir and NiAl, derived from measurements (three are those of functionals that match molecular beams, one of them RPBE), the mean absolute error was 0.41 eV (46% of the mean size) in rev-vdW-DF2, 0.50 (55%) in r²SCAN+rVV10, 0.35 (39%) in optB88-vdW and 0.16 (18%) in RPBE. On average rev-vdW-DF2 put the 7 from the gas 0.56 eV (77%) too low, the 5 splittings on the surface 0.29 eV (31%) too low and the 3 recombinations 0.28 eV (22%) too high. In rev-vdW-DF2, 29 differences between them of over 0.2 eV (0.87 on average) were 58% off, and 86% had the right sign. So rev-vdW-DF2 missed our pass mark (0.2 eV and 25%, with differences under 50% off and 85% right in sign). RPBE met it. Trends between faces are barely tested. No measured case had a halogen, a precursor or a large ligand, or was on Mo or a silicide.", "In all 26 whole reactions that were checked against tabulated enthalpies (of metal halides, carbonyls and RuO₄), all four methods put the way from the gaseous precursor to the film too far uphill, by a mean 1.6 to 1.9 eV a molecule (47% to 57% of the mean size). Their spread doesn't show this error, and how it's shared among the steps is unknown.", "A random 162 steps were searched again on PET-MAD alone, about three times as hard and from another seed. In rev-vdW-DF2 its top was over 0.1 eV lower (about 14% of a typical barrier) in 24, and that much higher in 11. Only 10 of the lower ones were converged saddles that lead to the products, and those were at most 0.5 eV lower.", "As a test of the program alone, VASP made r²SCAN+rVV10 single points on the same structures for 1099 steps of smaller fragments without spin. Its barriers differed from our DFT code's by a mean 0.004 eV (0.6% of their mean size), and by at most 0.03."], "outcome": "The top is a saddle that was converged on DFT's forces, with a negative curvature along its mode. DFT relaxations from its two sides gave the structures before and after it. Those could stop at 0.05 eV/Å, so either may be a shelf and no true minimum.", "top_above_the_reactants_eV": {"rev-vdW-DF2": 0.13, "r²SCAN+rVV10": 0.05, "optB88-vdW": 0.14, "RPBE": 0.11, "range": "0.09 eV, 84% of their mean size (0.09 eV without RPBE)"}, "top_above_the_free_molecule_eV": {"rev-vdW-DF2": -2.44, "r²SCAN+rVV10": -2.72, "optB88-vdW": -2.39, "RPBE": -1.21, "range": "1.51 eV, 69% of their mean size (0.33 eV without RPBE)", "signs": "agree"}, "reaction_energy_eV": {"rev-vdW-DF2": 0.05, "r²SCAN+rVV10": -0.04, "optB88-vdW": 0.08, "RPBE": -0.01, "range": "0.12 eV, of values near zero (0.12 eV without RPBE)", "signs": "differ"}, "rates": {"about": "By transition-state theory, at kT/h over the highest in free energy of the top and the two sides, with no tunnelling, diffusion or count of equivalent paths. Where two fragments meet, a constant is per site, and is to be multiplied by both coverages. The adsorbate's atoms vibrate harmonically on a rigid slab, with imaginary modes and those under 50 cm⁻¹ raised to that, which understates the entropy of what is loosely bound.", "°C": [200, 300, 400], "forward": {"rev-vdW-DF2_zero_point_change_to_the_top_eV": -0.01, "rev-vdW-DF2_prefactor_over_the_top_at_300_°C_per_s": "1.5e+12", "log10_rate_constant_per_s": {"rev-vdW-DF2": [10.8, 11.1, 11.2], "r²SCAN+rVV10": [11.7, 11.8, 11.9], "optB88-vdW": [10.8, 11.0, 11.2], "RPBE": [11.1, 11.3, 11.4], "range": [0.9, 0.8, 0.7], "range_without_RPBE": [0.9, 0.8, 0.7]}}, "backward": {"rev-vdW-DF2_zero_point_change_to_the_top_eV": 0.0, "rev-vdW-DF2_prefactor_over_the_top_at_300_°C_per_s": "2.2e+12", "log10_rate_constant_per_s": {"rev-vdW-DF2": [11.4, 11.6, 11.7], "r²SCAN+rVV10": [11.3, 11.5, 11.7], "optB88-vdW": [11.8, 11.9, 11.9], "RPBE": [11.0, 11.3, 11.4], "range": [0.8, 0.6, 0.5], "range_without_RPBE": [0.5, 0.4, 0.2]}}, "from_the_gas": {"about": "Of an ideal gas that is trapped at every collision, and then either leaves or takes this step, on 15 sites a nm².", "collisions_per_site_and_s_at_10_Pa": [4500.0, 4100.0, 3800.0], "log10_chance_per_collision": {"rev-vdW-DF2": [0.0, 0.0, 0.0], "r²SCAN+rVV10": [0.0, 0.0, 0.0], "optB88-vdW": [0.0, 0.0, 0.0], "RPBE": [0.0, 0.0, 0.0], "range": [0.0, 0.0, 0.0], "range_without_RPBE": [0.0, 0.0, 0.0]}}}, "in_rev-vdW-DF2": {"apart": {"AlClI2*": "Al to 1 Al and 1 Rh; I to 1 Rh (×2)", "AlI2*": "Al to 2 Al and 1 Rh; I to 1 Rh", "Cl*": "Cl to 1 Al and 2 Rh"}, "along_the_path": {"before": {"eV_against_the_top_on_the_structures_mesh": -0.04, "parting_Al1–Cl2_Å": 2.49, "bonded": "Al to 1 Al and 1 Rh; Cl to 1 Al and 1 Rh; I to 1 Rh"}, "top": {"eV_against_the_top_on_the_structures_mesh": 0.0, "parting_Al1–Cl2_Å": 3.14, "bonded": "Al to 1 Al and 1 Rh; Cl to 1 Al and 1 Rh; I to 1 Rh"}, "after": {"eV_against_the_top_on_the_structures_mesh": 0.0, "parting_Al1–Cl2_Å": 3.42, "bonded": "Al to 1 Al and 1 Rh; Cl to 1 Al and 2 Rh; I to 1 Rh"}}, "at_the_top": {"bonds_to_the_slab_Å": {"Al1–Rh(s)": [2.35], "Al1–Al(s)": [3.1], "Cl2–Al(s)": [2.36], "Cl2–Rh(s)": [2.58], "I3–Rh(s)": [2.79]}, "own_bonds_Å": {"Al1–I3": 2.69, "Al1–I4": 2.5}, "bader_charge_e": -0.05, "bader_charges_e": {"Al1": 1.81, "Cl2": -0.69, "I3": -0.48, "I4": -0.69}, "work_function_eV": {"clean": 5.05, "with_it": 5.21}, "d_band_centre_of_the_bonded_atoms_when_clean_eV": -1.61, "largest_move_of_a_slab_atom_Å": 0.1, "wavenumbers_cm-1": "14 18 23 36 46 91 100 105 130 219 249 412", "structure_Å": "Al1 0.00 0.00 2.16; Cl2 -2.09 2.33 1.95; I3 1.73 1.98 2.70; I4 -0.80 -0.95 4.33; Al(s) -0.92 1.96 -0.06; Rh(s) -0.08 -0.46 -0.15; Rh(s) -3.56 2.07 -0.15; Rh(s) 1.66 2.00 -0.09"}}, "notes": ["No barrier was sought between the gas and its adsorbed state."], "doubts": ["Some of these results are doubtful; see the notes after them."], "notes_on_the_results": {"doubts": ["AlClI2* has a pose 0.53 eV lower in rev-vdW-DF2 that counts as broken, though its Al–I distance is only 3.42 Å, so its energy depends on where a bond is taken to end.", "AlI2* has a pose 0.26 eV lower in rev-vdW-DF2 that counts as broken, though its Al–I distance is only 3.53 Å, so its energy depends on where a bond is taken to end.", "On a rigid slab the saddle has no imaginary mode, so its lowest one is left out of the rates."]}, "run_times": ["a search for a fragment's poses with the learned potential PET-MAD (68 atoms): 380 s on 16 vCPUs (Intel Xeon).", "a search for a step's saddles with the learned potential PET-MAD (68 atoms): 563 s on 16 vCPUs (AMD EPYC).", "rev-vdW-DF2 search for a saddle and its ends in our DFT code, with the learned potential PET-MAD choosing the steps (68 atoms): 509 s on 16 vCPUs (Intel Xeon).", "rev-vdW-DF2 relaxation of a slab in our DFT code (64 atoms): 21 s on 16 vCPUs (AMD EPYC).", "rev-vdW-DF2 single point on a slab in our DFT code, with a search for lower electronic states, 3 runs (64 to 68 atoms): 12 to 153 s each on 16 vCPUs (AMD EPYC).", "r²SCAN+rVV10 single point on a slab in our DFT code, with a search for lower electronic states, 2 runs (64 to 68 atoms): 72 to 217 s each on 16 vCPUs (AMD EPYC, Intel Xeon).", "optB88-vdW single point on a slab in our DFT code, with a search for lower electronic states, 2 runs (64 to 68 atoms): 21 to 49 s each on 16 vCPUs (AMD EPYC, Intel Xeon).", "RPBE single point on a slab in our DFT code, with a search for lower electronic states, 2 runs (64 to 68 atoms): 18 to 25 s each on 16 vCPUs (AMD EPYC).", "searches for saddles and their ends with a learned potential, and not DFT (68 atoms): 5 s on one shared H100.", "rev-vdW-DF2 force constants of an adsorbate by finite differences in our DFT code (68 atoms): 191 s on 16 vCPUs (AMD EPYC)."]}